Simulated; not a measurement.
{"property": "how strain changes a hop's barrier", "host": "bixbyite In2O3", "formula": "In2O3", "defect": "an interstitial Ag", "symbol": "Ag_i", "method": "Plane-wave PAW DFT, in a supercell of 160 sites with one k-point away from Γ, Gaussian smearing of 0.01 eV and no symmetry, at 0 K and without vibrations, dispersion or spin–orbit coupling. The starts are the lowest form and the highest saddle of the lowest path for long-range travel that a search with elastic bands had found in r²SCAN, without strain and with an older build. r²SCAN relaxed the atoms to 0.005 eV/Å without strain, and to 0.01 at each strain of the series. The saddle, to twice those forces, came from a minimum-mode search that tested its curvature and order once but not its ends, and was mostly followed by relaxations across that mode and our own Newton steps along it. HSE06 and PBEsol each moved the atoms again, without strain. Each method has its own lattice and elastic constants, and its cutoff's middle is 570 eV in r²SCAN, 510 eV in HSE06 and 510 eV in PBEsol. Each relaxed cell was searched for lower electronic states. A strained one starts from the unstrained structure and magnetic order, so another form may come lower under strain. Dipoles come from the stress less the perfect supercell's, averaged over the defect's own symmetry. Charged formation energies have Kumagai and Oba's correction, with r²SCAN's static permittivity and its slope in the strain. Their dipoles take the band edge's own slope, in place of the program's estimated offset. A barrier is a plain difference of energies.", "known_error": "This kind missed its check against measurements. The main methods missed five measured migration volumes, all small, by 93% of their mean size on average. Only one was in a host with a gap, germanium, where r²SCAN has the right sign but over twice the size. No saddle's anisotropy was checked. A migration volume can depend on the supercell's size, mostly in oxides and Ge. In r²SCAN a larger supercell changed 13 of 77 migration volumes by over 10% and 0.5 Å³, with a median of 19% among those. Ten of them were among the 32 in oxides, and two among the five in Ge.", "definitions": "Strain and stress are positive in tension. The conventional cell's a lies along x and its b in the plane of x and y, and tensors are listed as xx, yy, zz, yz, xz and xy. The elastic dipole is minus the formation energy's slope in the strain, with the atoms' chemical potentials fixed. The relaxation volume is that energy's slope in the pressure, where 1 Å³ is 6.24 meV/GPa. It's the crystal's change of volume at a fixed number of sites. An atom's listed neighbours are only its nearest, and may leave out bonds that are over about a tenth longer. A charged defect's values depend on where its electrons go, and have the Fermi level tied to the valence band's top unless they name the conduction band. Where a strain splits either edge, dipoles and slopes take its mean. The barrier is the saddle's energy over the lowest form's, which needn't lie beside it, and leaves out the defect's formation. The migration dipole is the saddle's less the mean over the lowest form's orientations, and a positive migration volume means that pressure raises the barrier. Under biaxial strain the crystal is a film on the named plane with a free face, and under uniaxial stress a bar along the named direction with free sides, both by linear elasticity. Slopes are for the printed orientation under each equivalent plane or direction. The series takes at each sign the one that lowers the energy most, as if the defect could turn, and does so for the form and the saddle separately, so it gives the easiest copy of this hop, which needn't be enough for long-range travel. The barrier's slopes hold only while a strain splits the lowest form's orientations by less than kT.", "notes": ["This charge needn't be the stable one at a given Fermi level."], "host_crystal": {"space_group": "Ia-3", "a_b_c_Å": {"r²SCAN": [10.157, 10.157, 10.157], "HSE06": [10.139, 10.139, 10.139], "PBEsol": [10.161, 10.161, 10.161]}, "volume_per_atom_Å3": {"r²SCAN": 13.1, "HSE06": 13.03, "PBEsol": 13.11}, "bulk_modulus_GPa": {"r²SCAN": 169, "HSE06": 171, "PBEsol": 159}, "elastic_constants_in_r²SCAN_GPa": {"C11": 254, "C12": 127, "C44": 65}, "band_gap_eV": {"r²SCAN": 1.67, "HSE06": 2.64, "PBEsol": 1.04}, "gap_under_pressure_meV_per_GPa": {"r²SCAN": 33.7, "HSE06": 37.1, "PBEsol": 33.1}}, "lowest_form": {"charge": 1, "net_spin_μB": 0, "structure_in_r²SCAN": {"point_group_within_0.1_Å": "3", "in_words": "One Ag lies between the sites, with 6 O at 2.39 to 2.40 Å and 4 In at 2.59 to 2.65 Å.", "nearest_atoms_Å": ["Ag 0.00 0.00 0.00", "O 0.01 2.34 0.48", "O 2.34 -0.48 -0.01", "O -0.48 0.01 -2.34", "O -0.02 0.07 2.40", "O 0.06 -2.40 0.02", "O -2.40 -0.02 -0.06", "In 1.30 -1.54 -1.62", "In -1.54 1.62 -1.30", "In 1.62 1.30 1.54", "In -1.53 -1.53 1.53"]}, "Bader_charges_and_volumes_in_r²SCAN": "Ag +0.53 e and 14.5 Å³; the perfect host's In +1.96 e and 12.3 Å³; the perfect host's O -1.30 e and 13.6 Å³", "elastic_dipole_eV": {"r²SCAN": [15.9, 15.9, 15.9, 1.2, 1.2, -1.2], "HSE06": [15.9, 15.9, 15.9, 1.2, 1.2, -1.2], "PBEsol": [14.9, 14.9, 14.9, 0.8, 0.8, -0.8]}, "relaxation_volume_Å3": {"r²SCAN": 15.0, "HSE06": 14.9, "PBEsol": 15.0}, "relaxation_volume_with_the_Fermi_level_at_the_conduction_band_Å3": {"r²SCAN": 20.4, "HSE06": 20.8, "PBEsol": 20.3}}, "saddle": {"charge": 1, "net_spin_μB": 0, "structure_in_r²SCAN": {"point_group_within_0.1_Å": "2", "in_words": "One Ag lies between the sites, with 2 O at 2.10 Å, 2 O at 2.32 Å, 5 In at 2.58 to 2.73 Å and 1 In at 2.88 Å.", "nearest_atoms_Å": ["Ag 0.00 0.00 0.00", "O 1.27 0.99 1.36", "O -1.27 -0.99 1.35", "O 1.23 -1.52 -1.24", "O -1.23 1.52 -1.24", "In 0.00 0.00 -2.58", "In 2.71 0.04 -0.23", "In -2.71 -0.04 -0.23", "In -0.35 -2.69 -0.25", "In 0.35 2.69 -0.25", "In 0.00 0.00 2.88"]}, "Bader_charges_and_volumes_in_r²SCAN": "Ag +0.49 e and 14.1 Å³", "elastic_dipole_eV": {"r²SCAN": [19.9, 17.9, 22.5, 0.0, 0.0, 2.6], "HSE06": [20.1, 17.8, 22.6, 0.0, 0.0, 2.7], "PBEsol": [18.6, 16.9, 21.1, 0.0, 0.0, 2.5]}, "relaxation_volume_Å3": {"r²SCAN": 19.1, "HSE06": 18.9, "PBEsol": 19.0}, "relaxation_volume_with_the_Fermi_level_at_the_conduction_band_Å3": {"r²SCAN": 24.5, "HSE06": 24.8, "PBEsol": 24.3}}, "hop": {"largest_moves_between_its_ends": "Ag by (2.3, -2.8, 0.0) Å", "barrier_eV": {"r²SCAN": 1.24, "HSE06": 1.2, "PBEsol": 1.11}, "migration_dipole_eV": {"r²SCAN": [4.1, 2.1, 6.7, 0.0, 0.0, 2.6], "HSE06": [4.2, 1.9, 6.8, 0.0, 0.0, 2.7], "PBEsol": [3.7, 2.0, 6.2, 0.0, 0.0, 2.5]}, "migration_volume_Å3": {"r²SCAN": 4.1, "HSE06": 4.0, "PBEsol": 4.0}, "slopes_of_the_barrier": {"meV_per_%_of_biaxial_strain": {"(0 0 1)": {"r²SCAN": 5, "HSE06": 5, "PBEsol": 5}, "(0 1 0)": {"r²SCAN": -87, "HSE06": -91, "PBEsol": -80}, "(1 0 0)": {"r²SCAN": -47, "HSE06": -46, "PBEsol": -45}}, "meV_per_%_of_strain_under_uniaxial_stress": {"[1 1 0]": {"r²SCAN": -32, "HSE06": -34, "PBEsol": -31}, "[1 -1 0]": {"r²SCAN": 36, "HSE06": 37, "PBEsol": 35}, "[1 0 -1], [1 0 1]": {"r²SCAN": -30, "HSE06": -31, "PBEsol": -27}, "[0 1 -1], [0 1 1]": {"r²SCAN": -16, "HSE06": -15, "PBEsol": -15}}}, "classical_rates_with_an_assumed_prefactor_of_1e13_per_s": {"at_400_°C": {"log10_of_hops_per_s": {"r²SCAN": 3.7, "HSE06": 4.0, "PBEsol": 4.7}, "factor_at_1_GPa_of_pressure": {"r²SCAN": 0.65, "HSE06": 0.65, "PBEsol": 0.65}, "range_of_the_methods_in_decades": 1.0}}}, "agreement_of_the_methods": "Each of the defect's volumes and slopes has 3 methods. Of the 11 that aren't close to zero, they agree on every sign, and their range is a median 4% of the largest size. With r²SCAN in a supercell of 320 sites with its own shape and k-point, the migration volume is 3.9 Å³ against 4.1, which differs by 1% of the host's volume per atom. Its dipole's components change by up to 0.2 eV and its principal values by 0.1, of at most 6.7. The barrier there is 1.25 eV against 1.24, a change of 0.8%.", "series_in_r²SCAN": {"hydrostatic_pressure": {"volume_change_%": [-1.5, 0.0, 1.5], "pressure_GPa": [2.63, 0.0, -2.44], "lowest_form": {"mean_distance_from_Ag_to_its_6_nearest_O_Å": [2.379, 2.393, 2.408]}, "saddle": {"mean_distance_from_Ag_to_its_4_nearest_O_Å": [2.2, 2.21, 2.22]}, "barrier_eV": [1.304, 1.239, 1.176]}, "biaxial_strain_on_(0 0 1)_unless_another_is_named": {"strain_%": [-2.0, -1.0, 0.0, 1.0, 2.0], "stress_GPa": [-5.35, -2.6, 0.0, 2.47, 4.81], "volume_change_per_unit_strain": 1.0, "lowest_form": {"mean_distance_from_Ag_to_its_6_nearest_O_Å": [2.376, 2.384, 2.393, 2.403, 2.415]}, "saddle": {"plane": ["(0 0 1)", "(0 0 1)", null, "(0 1 0)", "(0 1 0)"], "mean_distance_from_Ag_to_its_4_nearest_O_Å": [2.203, 2.206, 2.21, 2.226, 2.244]}, "barrier_eV": [1.22, 1.232, 1.239, 1.138, 1.018]}, "uniaxial_stress_along_[1 1 0]_unless_another_is_named": {"strain_%": [-1.0, 0.0, 1.0], "stress_GPa": [-1.76, 0.0, 1.7], "volume_change_per_unit_strain": 0.34, "lowest_form": {"direction": ["[1 1 0]", null, "[1 -1 0]"], "mean_distance_from_Ag_to_its_6_nearest_O_Å": [2.396, 2.393, 2.403]}, "saddle": {"direction": ["[1 -1 0]", null, "[1 1 0]"], "mean_distance_from_Ag_to_its_4_nearest_O_Å": [2.206, 2.21, 2.208]}, "barrier_eV": [1.218, 1.239, 1.226]}}, "run_times": ["r²SCAN relaxation and search for lower states of the perfect supercell, in the DFT code (160 atoms): 91 s on 16 vCPUs (AMD EPYC).", "r²SCAN relaxation and search for lower states, in the DFT code (161 atoms): 178 s on 16 vCPUs (AMD EPYC).", "r²SCAN relaxations and searches for lower states under strain of the perfect supercell, in the DFT code, 5 runs (160 atoms): 141 to 301 s each on 16 vCPUs (AMD EPYC).", "r²SCAN relaxations and searches for lower states under strain, in the DFT code (161 atoms): 2,487 s on 16 vCPUs (Intel Xeon Platinum 8488C).", "r²SCAN saddle search and search for lower states, in the DFT code (161 atoms): 1,270 s on 16 vCPUs (Intel Xeon).", "r²SCAN saddle searches and searches for lower states under strain, in the DFT code (161 atoms): 1,473 s on 16 vCPUs (Intel Xeon 6975P-C).", "HSE06 relaxation and search for lower states of the perfect supercell, in the DFT code (160 atoms): 33 s on one H200.", "HSE06 relaxation and search for lower states, in the DFT code (161 atoms): 2,721 s on 16 vCPUs (Intel Xeon).", "HSE06 saddle search and search for lower states, in the DFT code (161 atoms): 2,067 s on 16 vCPUs (AMD EPYC 9755).", "PBEsol relaxation and search for lower states of the perfect supercell, in the DFT code (160 atoms): 94 s on 8 vCPUs (AMD EPYC).", "PBEsol relaxation and search for lower states, in the DFT code (161 atoms): 352 s on 8 vCPUs (Intel Xeon).", "PBEsol saddle search and search for lower states, in the DFT code (161 atoms): 194 s on 8 vCPUs (AMD EPYC).", "r²SCAN relaxation and search for lower states of the perfect supercell, in the DFT code (320 atoms): 184 s on 32 vCPUs (AMD EPYC).", "r²SCAN relaxation and search for lower states, in the DFT code (321 atoms): 761 s on 32 vCPUs (AMD EPYC 9755).", "r²SCAN saddle search and search for lower states, in the DFT code (321 atoms): 775 s on 32 vCPUs (AMD EPYC 9755)."]}